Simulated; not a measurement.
{"formula": "TiFe2Pt", "space_group": "P4/mmm", "property": "magnetic ground state among collinear orders", "method": {"name": "r²SCAN", "program": "dft", "known_error": "On metals of V to Ni other than oxides and halides in our tests, it told rightly whether a magnet has a net moment or is an antiferromagnet in 82 of 96, made strong magnets' net moments 14% too large on average, and gave moments to 13 of 22 that have no magnetic order. Its competing phases and elements may have used any of our builds. Put on one zero, their energies agreed within 0.13 meV per atom in nine of ten, but about one magnetic run in fifty ended in another state."}, "notes": ["The moments are spins alone, and a site's is that within a sphere whose radius is about 0.4 of its atom's shortest bond.", "The values with spin–orbit coupling rest on a further run, with no atom moved and the spins started along c. All the others leave it out.", "Moments that are too large can reverse the polarisation's sign, as they do in iron.", "r²SCAN puts the magnetic metals Cr, Fe and Co too low in energy beside many of their compounds, so one that has been made can seem unstable, most of all where that element is among its competing phases.", "In our tests r²SCAN made most magnetic metals' net moments too large, a few by over half. A weak moment can be several times too large, and even a large one may not be real."], "caution": "Some of these results are doubtful; see the notes after them.", "values": {"magnetic_order": "ferrimagnetic", "kind_of_order_is_decided_in_this_method": true, "net_moment_μB_per_formula_unit": 3.84, "magnetisation_T": 0.83, "site_moments_μB": {"Ti": -0.93, "Fe": 2.6, "Pt": 0.09}, "spin_polarisation_at_fermi_level_percent": -92, "with_spin_orbit": {"sizes_of_spin_moments_μB": {"Ti": 0.91, "Fe": 2.6}, "net_spin_moment_μB_per_formula_unit": 3.85}, "without_it_on_the_same_k_points": {"sizes_of_spin_moments_μB": {"Ti": 0.92, "Fe": 2.6}, "net_spin_moment_μB_per_formula_unit": 3.85}, "list_of_orders": [{"order": "the ground state's order (spins opposed in all of the Fe–Ti pairs at 2.67 Å, none of the Fe–Fe pairs at 2.68 Å and none at 3.77 Å)", "energy_meV_per_magnetic_atom": 0}, {"order": "spins opposed in none of the Fe–Fe pairs at 2.68 Å and all at 3.77 Å (no moment on Ti)", "energy_meV_per_magnetic_atom": 168}, {"order": "spins opposed in all of the Fe–Fe pairs at 2.68 Å and all at 3.77 Å (no moment on Ti)", "energy_meV_per_magnetic_atom": 174}]}, "structure": {"cell": {"a": 3.794, "c": 3.767}, "sites": [["Ti", "1a", 0, 0, 0], ["Fe", "2e", 0, 0.5, 0.5], ["Pt", "1c", 0.5, 0.5, 0]], "relaxed_in": "r²SCAN", "starting_structure": "a calculated one from the Alexandria database"}, "ground_state": {"method": "r²SCAN", "program": "dft", "energy_above_hull_meV_per_atom": 80}, "notes_on_the_results": {"notes": ["By their coarse meshes of k-points, the list's energies can be several meV off.", "The polarisation is averaged over about 0.1 eV, and is negative since it favours the minority spin.", "This is the lowest state found from eight collinear starts. The list's distances and energies, per Fe, are from rougher runs with fewer k-points, on the structure relaxed from parallel spins. Some spins of a parallel start turned over by themselves, so there is no relaxed parallel state to compare with. The list leaves out further states, from +185 up."]}}